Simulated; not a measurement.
{"formula": "NbMn4Ir", "space_group": "F-43m", "property": "relaxed structure and formation energy", "method": {"name": "r²SCAN", "program": "dft", "known_error": "On magnetic metals in our tests, it missed measured formation enthalpies by 0.08 eV per atom and volumes by 2% on average. Its competing phases and elements may have used any of our builds. Put on one zero, their energies agreed within 0.13 meV per atom in nine of ten, but about one magnetic run in fifty ended in another state."}, "notes": ["A learned potential took the relaxation's first steps, and DFT finished it. No distortion of lower symmetry was looked for, except any that an order of spins or orbitals brings, so the crystal may be unstable against one.", "The values with spin–orbit coupling rest on a further run, with no atom moved and the spins started along c. All the others leave it out.", "The hull is built from a list of measured and predicted phases of these elements, in the same method. Most of those were relaxed by a learned potential and then loosely by DFT, which in a few left the potential's cell as it was.", "In our tests the cohesive energies of 22 transition metals missed by 0.4 eV per atom on average, and a compound carries its elements' errors in proportion.", "The states at the Fermi level are averaged over about 0.1 eV.", "The formation energy is relative to bcc Nb, antiferromagnetic δ-Mn (lower in r²SCAN than its usual form) and fcc Ir.", "Our list of phases has no other structure of this formula, so none was compared.", "r²SCAN can give a metal moments that are too large, or that the real one lacks, and can choose the wrong order."], "caution": "Some of these results are doubtful; see the notes after them.", "structure": {"cell": {"a": 6.915}, "sites": [["Nb", "4a", 0, 0, 0], ["Mn", "16e", 0.6234, 0.6234, 0.6234], ["Ir", "4c", 0.25, 0.25, 0.25]], "relaxed_in": "r²SCAN", "before_relaxation": {"source": "a calculated one from the Alexandria database", "space_group": "F-43m", "cell": {"a": 6.698}, "sites": [["Nb", "4a", 0, 0, 0], ["Mn", "16e", 0.6229, 0.6229, 0.6229], ["Ir", "4c", 0.25, 0.25, 0.25]]}}, "values": {"formation_energy_eV_per_atom": -0.089, "energy_above_hull_meV_per_atom": 181, "cohesive_energy_eV_per_atom": 4.5, "band_gap_eV": 0.0, "states_at_fermi_level_per_eV_per_atom": 0.57, "unenhanced_sommerfeld_coefficient_mJ_per_K2_per_mol_of_atoms": 1.34, "density_g_per_cm3": 10.14, "volume_Å3_per_atom": 13.77, "magnetic_order": "antiferromagnetic", "kind_of_order_is_decided_in_this_method": true, "net_moment_μB_per_formula_unit": 0.0, "formation_energy_with_spin_orbit_eV_per_atom": -0.092, "band_gap_with_spin_orbit_eV": 0.0, "states_at_fermi_level_with_spin_orbit_per_eV_per_atom": 0.59, "dimensions_of_bonding": 3, "is_polar": false, "nearest_neighbours_Å": {"Mn–Mn": 2.41, "Mn–Ir": 2.86, "Nb–Mn": 2.87}, "neighbours": {"Nb": "12 Mn at 2.87 Å and 4 Ir at 2.99 Å", "Mn": "6 Mn (3 at 2.41 and 3 at 2.48 Å), 3 Ir at 2.86 Å and 3 Nb at 2.87 Å [icosahedron]", "Ir": "12 Mn at 2.86 Å and 4 Nb at 2.99 Å"}, "lowest_mixture_of_other_formulas": [{"formula": "Mn3Ir", "space_group": "Pm-3m", "share_of_atoms": 0.444, "formation_energy_eV_per_atom": -0.363, "structure_is_by_analogy": true}, {"formula": "Mn", "share_of_atoms": 0.333}, {"formula": "Nb3Ir", "space_group": "Pm-3n", "share_of_atoms": 0.222, "formation_energy_eV_per_atom": -0.487, "structure_is_from": "the Materials Project"}], "energy_above_that_mixture_meV_per_atom": 181}, "notes_on_the_results": {"notes": ["In its magnetic order, a distortion strains the crystal by up to 1.4% and shifts atoms by up to 0.05 Å, which is averaged out in the structure that is given."]}, "run_times": {"relaxation_and_ground_state": ["The learned potential PET-OMat, first guess at the structure, which DFT may not use (6 atoms): 8 s on 4 vCPUs (AMD EPYC).", "r²SCAN single point, 15 runs (spin-polarised): from 7 s (6 atoms, 5×5×5 k-mesh) to 45 s (6 atoms, 1,024 k-points) on 4 vCPUs (AMD EPYC), summing to 5.0 min.", "r²SCAN single point (12 atoms, 512 k-points, spin-polarised): 21 s on 16 vCPUs (AMD EPYC).", "r²SCAN relaxation (6 atoms, 8×8×8 k-mesh, spin-polarised, 9 steps): 23 s on 4 vCPUs (AMD EPYC).", "r²SCAN relaxation, 5 runs (spin-polarised): from 14 s (6 atoms, 432 k-points, 9 steps) to 43 s (12 atoms, 216 k-points, 8 steps) on 16 vCPUs (AMD EPYC), summing to 2.1 min.", "r²SCAN single point with band energies (12 atoms, 512 k-points, bands at 129 k-points, spin-polarised): 37 s on 16 vCPUs (AMD EPYC).", "r²SCAN single point with density of states (12 atoms, 108 k-points, 864-point k-mesh for the density of states, spin-polarised): 16 s on 16 vCPUs (AMD EPYC).", "r²SCAN+SOC single point with density of states (12 atoms, 108 k-points, 864-point k-mesh for the density of states): 43 s on 16 vCPUs (AMD EPYC).", "Together these used 86 vCPU-minutes."]}}